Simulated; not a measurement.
{"formula": "SrCu2(TeO3)2Cl2", "space_group": "P2_1", "property": "lattice thermal conductivity", "of": {"temperature_K": 300}, "method": {"name": "the phonons' Boltzmann equation with three-phonon, four-phonon and isotope scattering but none by spins, and wave-like tunnelling between branches, on forces from r²SCAN", "program": "The DFT code, phono3py 4.13 and FourPhonon 1.3, with our own scripts for the force constants", "known_error": "In our test of r²SCAN near 300 K on 44 crystals that are bonded in three dimensions, it lay typically 13% above single crystals' measured values and 50% above polycrystals', and one in ten was off by a factor of 2. None of those was a metal or a magnet, or held hydrogen."}, "notes": ["The crystal is taken as perfectly ordered, and any mixing of its elements on one kind of site, as in a solid solution, would usually lower the conductivity, and greatly if their masses differ widely.", "The conductivity is a mean over directions, for the perfect lattice as it is at 0 K, whether or not that survives to this temperature.", "The force constants were fitted to the forces in 142 randomly displaced supercells, with Born charges found by perturbation theory with PBEsol+U, on the crystal as relaxed in that, with a U of 7 eV on Cu.", "The forces are those of the ferrimagnetic state that was calculated, at 0 K. Heat that the spins carry is left out, and so is their scattering of phonons. That scattering would lower the lattice's part, above all where the spins are disordered. In our test at 300 K, MnF₂, MnO and MnTe, and NiO and Fe₂O₃ with a U, came out at 0.7 to 1.4 times their measured conductivities, but Cr₂O₃ at 3.4 times.", "The strongest bonds set the cubic forces' share, which says little of a loosely held atom.", "The carriers' medians are weighted by the heat that each mode carries, and that of the free path needn't be the product of the other two. These medians follow whichever modes still carry the heat, so more scattering can raise them.", "Branches are counted from the lowest at each wavevector.", "The phonons' mesh has 245 wavevectors, and a listed mode's share of the heat is that of all its equivalent wavevectors together. The modes nearest Γ also stand for the longer waves that the mesh misses, so their shares, and those of the lowest frequencies, depend on the mesh.", "Tunnelling between branches is in the conductivity, and is left out of the shares of the heat and of the medians.", "An element's sites are numbered in the order in which the structure lists them.", "The heat capacity and the diffusivity too are the vibrations' alone.", "Wavevectors q are in the reciprocal axes of the conventional cell.", "The values leave out spin–orbit coupling.", "The remaining notes are on the crystal's structure and ground state.", "r²SCAN can choose the wrong magnetic order, or give one to a crystal that really has none."], "caution": "The crystal's structure or ground state is in some doubt; see the notes after the results.", "structure": {"cell": {"a": 7.229, "b": 7.299, "c": 8.277, "beta": 96.81}, "sites": [["Sr", "2a", 0.1265, 0, 0.0619], ["Cu", "2a", 0.318, 0.9882, 0.5854], ["Cu", "2a", 0.3599, 0.5068, 0.086], ["Te", "2a", 0.131, 0.6389, 0.3847], ["Te", "2a", 0.3526, 0.3648, 0.7673], ["Cl", "2a", 0.0988, 0.7536, 0.767], ["Cl", "2a", 0.45, 0.2697, 0.3783], ["O", "2a", 0.1286, 0.1738, 0.6246], ["O", "2a", 0.1429, 0.6243, 0.1581], ["O", "2a", 0.1916, 0.8893, 0.3867], ["O", "2a", 0.2014, 0.3394, 0.9405], ["O", "2a", 0.4596, 0.1253, 0.7586], ["O", "2a", 0.4621, 0.943, 0.0631]], "relaxed_in": "r²SCAN", "starting_structure": "a calculated one from the Materials Project"}, "values": {"conductivity_W_per_m_K": 1.5, "conductivity_by_axis_W_per_m_K": {"a": 1.5, "b": 1.4, "c": 1.6}, "principal_conductivities_W_per_m_K": [1.4, 1.4, 1.6], "isotopically_pure_conductivity_W_per_m_K": 1.5, "conductivity_in_100_nm_grains_W_per_m_K": 1.2, "conductivity_by_axis_within_one_100_nm_grain_W_per_m_K": {"a": 1.2, "b": 1.1, "c": 1.2}, "frequency_below_which_heat_is_carried_in_100_nm_grains_cm-1": {"50%": 40, "90%": 132}, "percent_of_heat_by_the_lowest_three_branches_in_100_nm_grains": 74, "lattice_thermal_diffusivity_mm2_per_s": 0.73, "isochoric_heat_capacity_MJ_per_m3_K": 2.05, "heat_carriers": {"median_free_path_nm": 24, "median_speed_km_per_s": 2.1, "median_lifetime_ps": 11, "percent_of_heat_capacity_that_carries_half_the_heat": 0.52}, "frequency_below_which_heat_is_carried_cm-1": {"50%": 37, "90%": 106}, "percent_of_heat_by_frequency_cm-1": {"0 to 20": 12, "20 to 40": 47, "40 to 60": 22, "60 to 80": 5, "80 to 100": 3, "100 to 120": 2, "120 to 140": 2, "140 to 160": 1, "160 to 180": 1, "180 to 200": 1, "over 200": 4}, "percent_of_heat_by_branch": {"1": 31, "2": 28, "3": 21, "4": 2, "5": 1, "6": 1, "7 to 78": 15}, "modes_that_carry_the_most_heat": [{"branch": 3, "at": "q = (1/7, 0, 0)", "equivalent_wavevectors": 2, "frequency_cm-1": 30, "speed_km_per_s": 4.2, "lifetime_ps": 18, "percent_of_heat": 3.5}, {"branch": 3, "at": "q = (1/7, 1/7, 0)", "equivalent_wavevectors": 4, "frequency_cm-1": 37, "speed_km_per_s": 3.7, "lifetime_ps": 11, "percent_of_heat": 2.9}, {"branch": 3, "at": "q = (0, 1/7, 0)", "equivalent_wavevectors": 2, "frequency_cm-1": 24, "speed_km_per_s": 3.5, "lifetime_ps": 21, "percent_of_heat": 2.6}, {"branch": 1, "at": "q = (0, 0, 1/5)", "equivalent_wavevectors": 2, "frequency_cm-1": 17, "speed_km_per_s": 2.0, "lifetime_ps": 46, "percent_of_heat": 2.6}, {"branch": 2, "at": "q = (0, 1/7, 0)", "equivalent_wavevectors": 2, "frequency_cm-1": 19, "speed_km_per_s": 2.8, "lifetime_ps": 30, "percent_of_heat": 2.4}, {"branch": 3, "at": "q = (0, 0, 1/5)", "equivalent_wavevectors": 2, "frequency_cm-1": 32, "speed_km_per_s": 3.7, "lifetime_ps": 12, "percent_of_heat": 2.3}, {"branch": 2, "at": "q = (0, 0, 1/5)", "equivalent_wavevectors": 2, "frequency_cm-1": 23, "speed_km_per_s": 2.8, "lifetime_ps": 22, "percent_of_heat": 2.2}, {"branch": 2, "at": "q = (0, 1/7, 1/5)", "equivalent_wavevectors": 4, "frequency_cm-1": 22, "speed_km_per_s": 2.0, "lifetime_ps": 25, "percent_of_heat": 2.2}], "heat_capacity_weighted_anharmonic_linewidth_percent_of_frequency": 2.4, "cubic_forces_at_classical_thermal_displacements_percent_of_harmonic": 18, "four_phonon_percent_of_heat_carrying_phonons_scattering": 9, "tunnelling_percent_of_conductivity": 18}, "ground_state": {"method": "r²SCAN", "program": "dft", "energy_above_hull_meV_per_atom": 0, "magnetic_order": "ferrimagnetic"}, "notes_on_the_results": {"notes": ["The direction of the lowest principal value lies 32° from a.", "The conductivity would be 8% higher without four-phonon scattering, and unchanged in the relaxation-time approximation.", "Our own correction for the longest sound waves, which phono3py's mesh samples poorly, gives 15% of the conductivity.", "The grains' walls are taken to scatter every phonon. The conductivity in grains includes 0.26 W/(m K) of tunnelling, which was calculated again with the walls' scattering added to the modes' widths. The values by axis within one grain include tunnelling.", "Tunnelling isn't calculated again for the mean values without four-phonon scattering and with one isotope of each element, but is held at 0.26 W/(m K).", "By the fitted force constants, the lowest optical mode at Γ is 58 cm⁻¹, with 34% of its kinetic energy on Cu (17% on Cu1 and 17% on Cu2), 28% on Sr and 23% on Te (12% on Te2 and 11% on Te1); and the lowest mode of the waves that double the cell, at q = (0, 0, 1/2), is 37 cm⁻¹, moving the atoms mostly along a, with 46% of its kinetic energy on Te (32% on Te2 and 14% on Te1), 21% on Sr, 15% on Cu (13% on Cu2) and 14% on O. Under 40 cm⁻¹ the fit can be off by tens of cm⁻¹, and can hide a weak instability. A mode can be low because its atoms are heavy, so these shares needn't show which atom is held most loosely.", "A separate calculation of its harmonic spectrum, by frozen waves, found no imaginary mode at its own wavevectors.", "The remaining notes are on the crystal's structure and ground state.", "Its opposed Cu moments are equal, as in an antiferromagnet, and it counts as ferrimagnetic only because no symmetry relates their sites.", "Without a U, the gap in r²SCAN of a compound with moments on an open d shell can be several times too narrow."]}, "run_times": {"this_property": ["Drawing of randomly displaced supercells: 3 s on 4 vCPUs (AMD EPYC).", "r²SCAN single point, 146 runs (spin-polarised): from 21 s (78 atoms, 6 k-points) to 3.9 min (130 atoms, 9 k-points) on 16 vCPUs, summing to 2.7 h.", "PBEsol+U single point, 2 runs (26 atoms, 24 k-points, spin-polarised): 73 to 74 s each on 4 vCPUs (Intel Xeon).", "PBEsol+U single point (26 atoms, 96 k-points, spin-polarised): 36 s on 16 vCPUs (AMD EPYC).", "PBEsol+U search for the lowest filling of the orbitals (26 atoms, 8 k-points, spin-polarised, light settings): 60 s on 4 vCPUs (Intel Xeon).", "PBEsol+U relaxation (26 atoms, 24 k-points, spin-polarised, 7 steps): 30 s on 16 vCPUs (Intel Xeon).", "PBEsol+U single point with band energies, 2 runs (26 atoms, 96 k-points, spin-polarised): 96 s (bands at 26 k-points) and 1.8 min (bands at 76 k-points) on 16 vCPUs (Intel Xeon).", "PBEsol+U DFPT permittivity and Born charges with their ground state (26 atoms, 54 k-points, further k-points of its own for the field's response, spin-polarised): 6.0 min on 16 vCPUs (Intel Xeon).", "phono3py and FourPhonon, phonon Boltzmann transport with three-phonon scattering and randomly sampled four-phonon processes, after a fit of force constants to given forces (26 atoms, 245 three-phonon q-points): 19 min on 16 vCPUs (Intel Xeon).", "Together these used 52 vCPU-hours."]}}